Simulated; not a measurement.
{"formula": "AgZn2InS4", "space_group": "I-42m", "property": "point defect", "of": {"defect": "Al on Zn's site"}, "method": {"name": "HSE06 supercell at one k-point, with the atoms held where r²SCAN left them after a search in PBEsol, and corrected for its size", "program": "VASP 6.6.1, with our DFT code for the band gap and the permittivities, and pydefect 0.10.1 for the correction"}, "notes": ["Charges from +1 to −1 were calculated, in a supercell of 48 atoms whose images lie 10.5 Å apart. There, at one mean-value k-point, away from Γ, VASP relaxed ten defect structures with PBEsol, and then, with r²SCAN, the best at each charge that the defect held. A relaxation stops, often at its first step in the second functional, once it is predicted to gain under 4 meV more in the first or 8 meV in the second, and that gain is counted. One that runs out of steps may have up to 50 meV left. The size correction (after Kumagai and Oba) uses a static permittivity of 9.1 to 9.3 by axis.", "Only the nearest neighbours are listed, so longer bonds may be left out.", "A shallow level's depth isn't the hybrid's own, since the model takes its mass and permittivity from the study in r²SCAN.", "The remaining notes are on the crystal's structure and ground state.", "r²SCAN puts Cu's and Ag's filled d levels too high, so such a compound's gap is typically 0.6 to 1.1 eV too narrow, and can close."], "caution": "Some of these results are doubtful; see the notes after them.", "structure": {"cell": {"a": 5.588, "c": 11.236}, "sites": [["Ag", "2a", 0, 0, 0], ["Zn", "4d", 0, 0.5, 0.25], ["In", "2b", 0, 0, 0.5], ["S", "8i", 0.2455, 0.2455, 0.3637]], "relaxed_in": "r²SCAN", "starting_structure": "a calculated one, made by putting other elements into a structure from the Materials Project or the Crystallography Open Database and relaxing it with the learned potential PET-OMat"}, "values": {"host_band_gap_eV": 2.18, "stable_charges": [1, 0], "transition_levels": [{"charges": "+1/0", "above_valence_band_eV": 2.15, "below_conduction_band_eV": 0.03, "kind": "shallow donor"}]}, "ground_state": {"method": "r²SCAN", "program": "our DFT code", "energy_above_hull_meV_per_atom": 18, "magnetic_order": "none"}, "notes_on_the_results": {"notes": ["VASP then ran HSE06 on two of the defect's structures and on the perfect cell, with the atoms held. Those are the states that were stable in r²SCAN or might become so, and the hybrid hasn't tested any other charge. The valence-band top is the perfect cell's highest level, moved by r²SCAN's step from its k-point to the true top, and the gap of 2.2 eV is HSE06's by our DFT code.", "As the Fermi level rises through the gap, the defect's charge goes from +1 to 0. (+1/0) is shallow: no deeper state of its electron was found, and a hydrogen-like model with a calculated band mass of 0.18 free-electron masses binds it by roughly 0.03 eV. No negative state was found to be stable in the gap.", "Counting from the valence-band top, the study from r²SCAN's energies, in the same gap, has (+1/0) shallow, about 0.03 eV from the conduction-band bottom by a hydrogen-like model.", "At a charge of +1, it has 4 S at 2.28 Å, where Zn had 4 S at 2.35 Å.", "In HSE06 some of the charge is in a band at a charge of 0, so that state is left out.", "At a charge of −1 the extra electrons spread widely from each of the search's usual starting structures that settled in PBEsol, whose conduction band lies too low. So three distorted starting structures were relaxed again at a k-point where that band lies 0.38 eV higher. The lowest structure that kept those electrons localised was relaxed in r²SCAN at the usual k-point, and kept them there too.", "These further numbers aren't settled. A state at a charge of 0 isn't counted, since some of the charge is in a band. If it is counted, then by HSE06's own states, at +1 and 0, (+1/0) lies 0.77 eV inside the conduction band. The energy of so spread an electron depends on the cell. At its one k-point, the perfect crystal's lowest empty level lies 1.14 eV above the conduction-band bottom, and the electron gains up to 0.12 eV by exchange with itself."], "on_the_method": {"known_error": "Twenty donors' levels were 0.13 eV from measured ones on average, but the eight deeper than 0.1 eV were 0.3 off and the worst 1.2."}}, "run_times": {"this_property": ["Our DFT code, r²SCAN single point (8 atoms, 75 k-points): 9 s on 4 vCPUs (AMD EPYC).", "Our DFT code, HSE06 single point (8 atoms, 75 k-points): 25 s on 16 vCPUs (AMD EPYC).", "Our DFT code, r²SCAN single point with band energies (8 atoms, 147 k-points, bands at 4 k-points): 10 s on 4 vCPUs (AMD EPYC).", "Our DFT code, r²SCAN DFPT Γ-point phonons, permittivity and Born charges with their ground state (8 atoms, 5×5×5 k-mesh, 7×7×7 k-mesh for the density and further k-points of its own for the field's response): 28 s on 16 vCPUs (AMD EPYC).", "pydefect, finite-size charge corrections, 14 runs: 2 to 3 s each on 4 vCPUs, summing to 30 s.", "Its runs, timed or not, include those on the perfect crystal, and the semilocal search for the defect's structures."]}}